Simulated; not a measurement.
{"formula": "Ba2PtGa", "space_group": "R3m", "property": "electron–phonon coupling and superconductivity", "method": {"name": "An attempt at harmonic phonons and their coupling to the electrons by linear response in r²SCAN, without spin–orbit coupling, and then at the isotropic Eliashberg equations, with an assumed μ* of 0.13, the conventional value (arXiv:cond-mat/9604124), which we take at the phonons' root mean square energy", "program": "dft", "known_error": "In our tests on 39 superconductors it gave 0.3 to 5.5 times the measured transition temperature, and typically 1.3 times, on 20 its λ was typically 1.5 times the value inferred from experiment, and a few metals that hardly superconduct, or don't, got transitions of up to 12 K."}, "notes": ["The DFT code relaxed the crystal again in r²SCAN, where its volume is 4.5% larger and its cell's proportions change by 2%. Linear response gave its harmonic phonons and their coupling to the electrons, on a mesh that stands for a supercell 16 Å wide. The electrons' smearing of 0.4 eV, with which the phonons were calculated, can hide a weak charge-density wave. For the sums over the Fermi surface, the phonons and their coupling were interpolated onto a much denser mesh.", "The second relaxation and the linear response have no dispersion forces."], "caution": "Some of these results are doubtful; see the notes after them.", "structure": {"cell": {"a": 4.483, "c": 25.746}, "sites": [["Ba", "3a", 0, 0, 0], ["Ba", "3a", 0, 0, 0.1649], ["Pt", "3a", 0, 0, 0.4162], ["Ga", "3a", 0, 0, 0.749]], "relaxed_in": "r²SCAN+rVV10", "starting_structure": "a calculated one from the Alexandria database"}, "values": {"electron_phonon_coupling_lambda": null, "superconducting_temperature_K": null}, "ground_state": {"method": "r²SCAN+rVV10", "program": "dft", "energy_above_hull_meV_per_atom": 28, "magnetic_order": "ferromagnetic", "kind_of_order_is_decided_in_this_method": false}, "notes_on_the_results": {"notes": ["No value is given. The ground state has moments, which a run in PBEsol didn't keep, and this calculation is of the crystal without them.", "The run's numbers follow all the same. They may be far off.", "Coupling: λ = 0.67, with 1.28 states per eV per atom at r²SCAN's Fermi level. The density of states is averaged over much less than 0.1 eV, and a mean over that range differs from it. The phonons that couple have a logarithmic mean of 7.4 meV and a root mean square of 9.5 meV, so λ⟨ω²⟩ = 61 meV². That product goes inversely as the mass of the atoms that move, so it weighs light atoms most, and compares the strength of scattering only between crystals of like masses. The highest phonon is 21.1 meV.", "Phonons under 8.2 meV give half of λ. By wavevector, the 43% of the zone that couples most strongly gives half. The three lowest of the 12 branches give 35%. By the atoms that move, Ba gives 0.36, Pt gives 0.20 and Ga gives 0.11.", "Transition: the isotropic Eliashberg equations give 1.8 K with an assumed repulsion of μ* = 0.13 at the phonons' root mean square energy, 2.5 K with 0.10 and 1.2 K with 0.16. McMillan's formula gives 2.0 K, and Allen and Dynes's 2.0 K.", "The anisotropic equations, which let the gap vary over the Fermi surface as it can in a clean crystal, and follow the density of states away from the Fermi level, give 2.5 K. At a quarter of that temperature, the middle 90% of the states at the Fermi level have gaps of 0.21 to 0.51 meV, a spread of 85% of their mean.", "The coupling makes the electrons 1 + λ = 1.67 times as heavy, and with that their heat capacity over the temperature is γ = 20.10 mJ/(mol K²) per formula unit. The bands alone give a plasma energy of E = 3.0 eV and a Fermi speed of v = 0.32 × 10⁶ m/s, in the mean over directions. Without defects, the London penetration depth is then ħc√(1 + λ)/E = 86 nm. Mitrović's fit gives a superconducting gap of Δ = 0.276 meV for the isotropic transition, and so a coherence length of ħv/(πΔ(1 + λ)) = 146 nm.", "With an eighth of the points on the mesh for the Fermi surface, λ comes out 1% higher, and the transition within 0.1 K. The density of states on the mesh for the Fermi surface is 3% above the converged one, so λ is probably about as much too high. The figure that is given for the states at the Fermi level is the converged one, and not the mesh's. There were 2 runs, in which the phonons' mesh, the k-points and the Fermi surface's mesh stood for supercells of the following widths. At 14, 27 and 82 Å, the softest phonons depended much on their interpolation, and λ was 0.68. The run at 16, 32 and 95 Å gave this result. At q = (0, 0, 1.5) and q = (0.5, 0, 0.5) in the reciprocal axes of the cell that is given, where a distortion would double the primitive cell, the phonons are merely interpolated, so an instability there could be missed. Plainly interpolated, some phonons would be imaginary, and only their correction on a finer mesh of k-points makes them real, so λ is rougher than usual.", "The Fermi level lies on a narrow peak, where the density of states is 37% above its mean over about 0.2 eV either way. The smeared phonons don't feel that peak, and scattering would wash it out, so λ may be too high. Spin–orbit coupling is left out, which may matter with Pt.", "The remaining notes are on the crystal's structure and ground state.", "The magnetic order is undecided, since no order with opposed spins was tried. DFT often gives a metal weak moments that the real one lacks, so this one's may not be real."]}, "run_times": {"this_property": ["r²SCAN single point (4 atoms, 64 k-points): 7 s on 4 vCPUs (Intel Xeon).", "r²SCAN relaxation (4 atoms, 338 k-points, 5 steps): 24 s on 4 vCPUs (Intel Xeon).", "r²SCAN relaxation (4 atoms, 1,350 k-points, 4 steps): 17 s on 16 vCPUs (Intel Xeon).", "r²SCAN DFPT electron–phonon coupling with its ground state, Boltzmann resistivity and Eliashberg equations (4 atoms, 128 k-points, 16-point q-mesh, 3,456-point fine k- and q-mesh): 8.2 min on 16 vCPUs (Intel Xeon).", "r²SCAN DFPT electron–phonon coupling with its ground state, Boltzmann resistivity and Eliashberg equations (4 atoms, 200 k-points, 25-point q-mesh, 5,400-point fine k- and q-mesh): 28 min on 60 vCPUs (Intel Xeon).", "Together these used 30 vCPU-hours."]}}